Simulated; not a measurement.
{"formula": "LaRhSbO", "space_group": "P4/nmm", "property": "Mössbauer parameters", "of": {"nucleus": "121Sb"}, "method": {"name": "r²SCAN", "program": "dft", "known_error": "In our tests its isomer shifts missed 16 measured ones by 0.5 mm/s on average, and its quadrupole couplings missed 83 measured ones of various elements, three of them Sb's, by 10% in the median."}, "notes": ["The parameters are for atoms at rest. Velocities are for the γ ray of 37.13 keV. The coupling is eQVzz, for the ground level's tabulated quadrupole moment Q of −543 mb (Stone, IAEA, INDC(NDS)-0833, 2021).", "The isomer shift is against InSb, from the density at the nucleus by a straight line that is fitted to the measured shifts of 16 sites. In our tests that line put InSb itself at +0.47 mm/s, and not at zero. How well it ranks similar crystals hasn't been tested.", "Spin–orbit coupling is left out, which can move the gradients at and beside Sb. In our tests it moved some heavy elements' by next to nothing, and Bi's in Bi₂Se₃ by over half."], "structure": {"origin_choice": 2, "cell": {"a": 4.227, "c": 9.031}, "sites": [["La", "2c", 0.25, 0.25, 0.3726], ["Rh", "2a", 0.75, 0.25, 0], ["Sb", "2c", 0.25, 0.25, 0.835], ["O", "2b", 0.75, 0.25, 0.5]], "relaxed_in": "r²SCAN", "starting_structure": "a calculated one from the Alexandria database"}, "values": {"sites": {"Sb": {"isomer_shift_mm_per_s": 1.13, "quadrupole_coupling_mm_per_s": 2.88, "Vzz_1e21_V_per_m2": -6.56, "asymmetry": 0, "Vzz_axis": "along c"}}}, "ground_state": {"method": "r²SCAN", "program": "dft", "energy_above_hull_meV_per_atom": 0, "magnetic_order": "none"}, "notes_on_the_results": {"notes": ["By Löwdin's projections, Sb's valence shell holds 1.57 s and 3.48 p electrons, of which the p orbital along the axis of Vzz holds 1.18 electrons, and the two across it 1.15 each on average. These counts move charge from anions to cations, so they compare only between sites with like neighbours, and to about 0.03 electron. In our tests an imbalance of under 0.2 electron followed the gradient poorly. In a few test crystals an s electron was worth about −19 mm/s of shift, and a p electron +1."]}, "run_times": {"this_property": ["r²SCAN single point with electric field gradients (8 atoms, 2,352 k-points): 17 s on 16 vCPUs (AMD EPYC).", "r²SCAN single point with electric field gradients (8 atoms, 1,152 k-points): 29 s on 4 vCPUs (AMD EPYC).", "r²SCAN single point (8 atoms, 576 k-points): 23 s on 4 vCPUs (AMD EPYC).", "Together these used 8.0 vCPU-minutes."]}}